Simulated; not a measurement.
{"formula": "CaAl2Si2O7(OH)2·H2O", "space_group": "Cmcm", "property": "relaxed structure and ground state", "method": {"name": "r²SCAN+D4", "program": "dft", "in_general": "The crystal is relaxed with density functional theory in a plane-wave PAW code, using r²SCAN+D4, with spin. That is r²SCAN, a meta-GGA functional, with the D4 correction for dispersion forces. DFT starts from a learned potential's guess (PET-MAD or PET-OMat) where that lies near the starting structure, and from the starting structure too where the guess goes far. A few collinear magnetic orders are tried wherever a moment survives, and the relaxation keeps the starting symmetry unless such an order lowers it. All this is at 0 K, for perfectly ordered crystals, without zero-point energy, spin–orbit coupling or a Hubbard U. D4 adds an attraction between pairs of atoms, whose strength goes by their elements, their numbers of neighbours and their estimated charges, and a term for triples. For many elements the pairs' strength can change abruptly with the number of neighbours, which put steps of up to 40 meV per atom in the energies of their measured crystals as we scaled the cells. Such steps turned up with Be, Na, Mg, K, Ca, Cr, Mn, Fe, Co, Ni, Rb, Sr, Tc, Ru, Pd, In, Sn, Cs, Ba, Eu, Re, Os, Tl and Pb, though seldom with some of them. Smaller ones, of up to about 7 meV per atom, also turned up with some of the other elements, most often Mo and W."}, "notes": ["The dispersion term of r²SCAN+D4 can change abruptly with an atom's number of neighbours. As we scaled measured crystals' cells, this put steps of up to 25 meV per atom in the energies of some with Ca. We didn't check this crystal or its elements' references for such a step. One could make its cell and energy wrong."], "structure": {"cell": {"a": 5.803, "b": 8.796, "c": 13.107}, "sites": [["Ca", "4c", 0, 0.1657, 0.25], ["Al", "8d", 0.25, 0.25, 0], ["H", "8f", 0, 0.034, 0.5647], ["H", "8f", 0, 0.165, 0.688], ["Si", "8f", 0, 0.4826, 0.6328], ["O", "4c", 0, 0.4494, 0.25], ["O", "4c", 0, 0.8957, 0.25], ["O", "8f", 0, 0.1421, 0.5522], ["O", "8f", 0, 0.3603, 0.0648], ["O", "16h", 0.2299, 0.3817, 0.6156]], "relaxed_in": "r²SCAN+D4", "starting_structure": "a measured one from the Crystallography Open Database", "before_relaxation": {"space_group": "Cmcm", "cell": {"a": 5.85, "b": 8.79, "c": 13.122}, "sites": [["Ca", "4c", 0, 0.1667, 0.25], ["Al", "8d", 0.25, 0.25, 0], ["H", "8f", 0, 0.0383, 0.561], ["H", "8f", 0, 0.1623, 0.6886], ["Si", "8f", 0, 0.4807, 0.6328], ["O", "4c", 0, 0.4504, 0.25], ["O", "4c", 0, 0.8899, 0.25], ["O", "8f", 0, 0.1382, 0.5477], ["O", "8f", 0, 0.3629, 0.0648], ["O", "16h", 0.2273, 0.3785, 0.617]]}}, "values": {"volume_Å3_per_atom": 8.8, "density_g_per_cm3": 3.12, "formation_energy_eV_per_atom": -2.604, "band_gap_eV": 6.14, "least_direct_gap_eV": 6.14, "magnetic_order": "none"}, "measured": ["Measured at 295 K: a = 5.850 Å, b = 8.790 Å and c = 13.122 Å (Kolesov et al., European Journal of Mineralogy, 2007; COD 9010839). The relaxed volume is 0.8% smaller. In the measured cell, the relaxed fractional coordinates put every atom within 0.07 Å of its measured place."], "notes_on_the_results": {"notes": ["Relaxed CaAl₂Si₂O₇(OH)₂·H₂O: space group Cmcm, 38 atoms in the primitive cell, 8.80 Å³ per atom, 3.12 g/cm³", "Neighbours: Ca has 8 O (6 at 2.37 to 2.50 and 2 at 2.97 Å) [4 more O at 3.47 to 3.54 Å]. Al has 6 O (2 at 1.86, 2 at 1.91 and 2 at 1.94 Å) [AlO₆ octahedron, angles 80 to 100°]. H1 has 1 O at 0.97 Å, and faces 2 O at 2.17 Å (O–H···O 131°). H2 has 1 O at 0.97 Å, and faces 1 O at 1.79 Å (O–H···O 140°). Si has 4 O (2 at 1.62, 1 at 1.64 and 1 at 1.65 Å) [SiO₄ tetrahedron, angles 102 to 113°]. O1 has 2 Si at 1.65 Å (137° apart) and 1 Ca at 2.50 Å. O2 has 2 H at 0.97 Å (113° apart) and 1 Ca at 2.37 Å. O3 has 1 H at 0.97 Å and 2 Al at 1.86 Å (Al–O–Al 102°). O4 has 1 Si at 1.64 Å, 2 Al at 1.94 Å and 1 Ca at 2.97 Å. O5 has 1 Si at 1.62 Å, 1 Al at 1.91 Å (Si–O–Al 120°) and 1 Ca at 2.39 Å. The shortest Al–Al distance is 2.90 Å, Al–Si 3.05 Å, Si–Si 3.07 Å, Ca–Si 3.45 Å and Ca–Al 3.66 Å.", "Formation energy: −2.604 eV per atom, from fcc Ca (space group Fm-3m), fcc Al (space group Fm-3m), H₂ molecules, Si (space group Fd-3m) and O₂ molecules.", "Magnetism: no moments survive from a start with parallel spins.", "Band gap (r²SCAN+D4): 6.14 eV, direct, at Γ."]}, "run_times": {"this_calculation": ["The learned potential PET-MAD, first guess at the structure, which DFT may not use (38 atoms): 12 s on 4 vCPUs (Intel Xeon).", "r²SCAN+D4 single point (38 atoms, 30 k-points, spin-polarised): 21 s on 4 vCPUs (AMD EPYC).", "r²SCAN+D4 single point (38 atoms, 147 k-points): 9 s on 16 vCPUs (AMD EPYC).", "r²SCAN+D4 relaxation (38 atoms, 30 k-points, 6 steps): 8 s on 16 vCPUs (AMD EPYC).", "r²SCAN+D4 single point with band energies (38 atoms, 30 k-points, bands at 58 k-points): 19 s on 16 vCPUs (Intel Xeon).", "r²SCAN+D4 single point with band energies (38 atoms, 30 k-points, bands at 4 k-points): 10 s on 4 vCPUs (AMD EPYC).", "Together these used 12 vCPU-minutes."]}}